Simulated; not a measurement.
{"formula": "Ag3CuS2", "space_group": "I4_1/a", "property": "spin–orbit splittings at the band edges", "method": {"name": "r²SCAN with spin–orbit coupling", "program": "dft", "known_error": "In our tests on 11 semiconductors with no atom heavier than tellurium, r²SCAN's split-off energies were typically 5% under the measured ones (in Carrier and Wei, arXiv:cond-mat/0403409), while its gaps are usually too narrow, and its spin splittings have had only one test against measurement (Sakano et al., arXiv:1205.3005)."}, "notes": ["The bands, and so the gap, were made self-consistent with spin–orbit coupling, with no atom moved.", "The crystal has an inversion, which with time reversal keeps every level twofold, so no band's spins are split.", "The remaining notes are on the crystal's structure and ground state.", "r²SCAN puts Cu's and Ag's filled d levels too high, so such a compound's gap is typically 0.6 to 1.1 eV too narrow, and can close."], "caution": "The crystal's structure or ground state is in some doubt; see the notes after the results.", "values": {"r²SCAN_gap_without_the_coupling_eV": 1.35, "r²SCAN_gap_with_the_coupling_eV": 1.33, "valence_top_at": "Γ", "conduction_bottom_at": "Γ", "valence_spin_splitting_meV": 0, "valence_spin_splitting_coefficient_α_eV_Å": 0, "conduction_spin_splitting_meV": 0, "conduction_spin_splitting_coefficient_α_eV_Å": 0}, "measured": ["Measured on Ag3CuS2 (tetragonal, I41/amd): band gap 1.05 eV (298 K, direct, approximate value).", "Measured on Ag3CuS2 (room-temperature tetragonal, I41/amd): band gap 1.05 eV (powder, 300 K, diffuse reflectance).", "Measured on Ag3CuS2 (I41/amd): optical gap 1.05 eV (at room temperature, by diffuse reflectance, on a powder)."], "structure": {"origin_choice": 2, "cell": {"a": 9.183, "c": 10.935}, "sites": [["Ag", "8c", 0, 0, 0], ["Ag", "16f", 0.1421, 0.0044, 0.5757], ["Cu", "8e", 0, 0.25, 0.4723], ["S", "16f", 0.0145, 0.4847, 0.7776]], "relaxed_in": "r²SCAN", "starting_structure": "a calculated one from the Materials Project"}, "ground_state": {"method": "r²SCAN", "program": "dft", "energy_above_hull_meV_per_atom": 13, "magnetic_order": "none"}, "notes_on_the_results": {"notes": ["Without the coupling, the conduction edge at Γ has three levels within 73 meV. With it, the second pair of levels there lies 72 meV higher than the first, and the third 74 meV higher. The closest fit to one threefold level has a split-off energy of 3.2 meV. That doesn't count as a value, since unrelated levels can fit so small an energy by chance.", "Without the coupling, the valence edge isn't a threefold level that lies clear of the other bands, so it gets no split-off energy.", "The remaining notes are on the crystal's structure and ground state.", "The crystal's relaxation moved far from the starting structure."]}, "run_times": {"this_property": ["r²SCAN+SOC single point with band energies (24 atoms, 3×3×3 k-mesh, with a search for the band edges over many further k-points): 24 s on 16 vCPUs (AMD EPYC)."]}}